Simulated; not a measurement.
{"formula": "Rb2K2CdSb2", "space_group": "R-3m", "property": "orbital make-up of the electronic states", "method": {"name": "r²SCAN+rVV10, with Löwdin's projections of the states", "program": "our DFT code", "known_error": "In our tests on 61 crystals, our DFT code and VASP agreed within 0.05 eV on a centre and 1 point on a share nine times in ten, but another choice of orbitals often changes a share by 10 to 60% of itself, and typically moves a centre by 0.1 eV, or by 0.3 for an early metal's d and 0.7 for a metal's p."}, "notes": ["Our DFT code projects the states on free atoms' orbitals, made orthogonal by Löwdin's method, and our own script averages over energy, so counts and shares are approximate.", "A shell's centre is the mean energy of the middle 80% of its filled states, over all its element's atoms, and its marks are the means around their 10% and 90% points. Its count includes its share of the bonds, so a formally empty shell has one too.", "In our tests against measurement (in arXiv:1505.05245 and arXiv:2007.11150), r²SCAN put the d states of Zn and Cd 1.6 to 3.2 eV too high.", "Energies are from the valence-band top, and states are counted down to −17 eV. A shell may have gaps between its marks, so its centre is a mean and needn't be a level. Weight in a distant band can pull a mark far out, and the centre too.", "The shares of the highest filled and the lowest empty state are means over any states that are degenerate with them. Those within 0.3 eV can differ, since a flatter band nearby can outweigh that state.", "These states are calculated without spin–orbit coupling, which would split Rb 4p and Sb 5p.", "The remaining notes are on the crystal's structure and ground state.", "Without spin–orbit coupling, a narrow gap in r²SCAN+rVV10 of a compound of Sb, Te, Hg or Tl can be too wide as well as too narrow.", "With spin–orbit coupling a gap in r²SCAN+rVV10 is usually too narrow, so it needn't be nearer the real one than the gap without."], "caution": "Some of these results are doubtful; see the notes after them.", "structure": {"cell": {"a": 6.085, "c": 30.519}, "sites": [["Rb", "6c", 0, 0, 0.2071], ["K", "6c", 0, 0, 0.3855], ["Cd", "3a", 0, 0, 0], ["Sb", "6c", 0, 0, 0.0867]], "relaxed_in": "r²SCAN+rVV10", "starting_structure": "a calculated one from the Open Quantum Materials Database"}, "values": {"filled_shells": {"Rb 4p": {"electrons_per_atom": 6.0, "centre_eV": -11.75, "lower_mark_eV": -11.9, "upper_mark_eV": -11.7}, "K 3p": {"electrons_per_atom": 6.0, "centre_eV": -14.7, "lower_mark_eV": -14.8, "upper_mark_eV": -14.7}, "Cd 4d": {"electrons_per_atom": 10.0, "centre_eV": -8.59, "lower_mark_eV": -9.2, "upper_mark_eV": -8.2}, "Sb 5s": {"electrons_per_atom": 1.8, "centre_eV": -7.76, "lower_mark_eV": -9.2, "upper_mark_eV": -6.2}, "Sb 5p": {"electrons_per_atom": 4.6, "centre_eV": -0.71, "lower_mark_eV": -2.2, "upper_mark_eV": -0.1}}, "shares_within_0.3_eV_of_the_valence_band_top_percent": {"Sb 5p": 92, "Cd 4d": 1, "the rest": 7}, "shares_within_0.3_eV_of_the_conduction_band_bottom_percent": {"Sb 5s": 20, "Sb 5p": 14, "Cd 4d": 1, "the rest": 65}, "shares_of_the_highest_filled_state_percent": {"Sb 5p": 96, "Cd 4d": 1, "the rest": 4}, "shares_of_the_lowest_empty_state_percent": {"Sb 5s": 22, "Sb 5p": 8, "Cd 4d": 1, "the rest": 69}}, "ground_state": {"method": "r²SCAN+rVV10", "program": "our DFT code", "energy_above_hull_meV_per_atom": 22, "magnetic_order": "none"}, "notes_on_the_results": {"notes": ["The highest energy at which Rb 4p holds most of the states is −11.65 eV, and the next band begins 2.15 eV above that. The highest energy at which K 3p holds most of the states is −14.65 eV, and the next band begins 2.75 eV above that.", "The rest of the states lies in shells that aren't named, such as most elements' outer s, or in no orbital, as between the atoms. At the conduction-band bottom it is so large that the named shells are a poor description. Most metals' empty p shells aren't projected on, so their neighbours' counts and shares take in part of that weight."]}, "run_times": {"this_property": ["Our DFT code, r²SCAN+rVV10 single point with density of states (7 atoms, 5×5×5 k-mesh, 11×11×11 k-mesh for the density of states): 21 s on 16 vCPUs (Intel Xeon)."]}}